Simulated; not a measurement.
{"formula": "Ba4Ir3O10", "space_group": "Cmce", "property": "optical response and colour of a metal", "method": {"name": "r²SCAN", "program": "dft", "known_error": "In our tests on 21 metals, its reflectance near 633 nm missed the measured one by 4 percentage points in the median, but by 19 to 28 in copper, TiN and AuAl₂, and in an earlier test by 38 in VN."}, "notes": ["The spectrum is that of independent particles, without local fields or spin–orbit coupling. The free electrons' damping isn't calculated, but taken as 0.1 eV. The transitions between bands are smeared by 0.1 eV, and their lifetimes, which would smooth peaks and dips, are left out.", "A reflectance is a flat surface's at normal incidence, and the colour is that of its mirror reflection in daylight. They and ε are means over polarisations. The film is free-standing and has that mean ε, and the sunlight is AM1.5G. The sphere is far smaller than the wavelength, and a value for a range is a mean over photon energy. The dip is the lowest clear local minimum from 390 to 750 nm, and its place is only rough.", "These are the figures of the magnetic order that is given, and can change much with that order. The plasma energy and colour can be far off if the moments are false.", "The remaining notes are on the crystal's structure and ground state.", "Without a U, r²SCAN can turn an insulating oxide or halide with moments into a metal.", "r²SCAN can give a metal moments that are too large, or that the real one lacks, and can choose the wrong order."], "caution": "Some of these results are doubtful; see the notes after them.", "values": {"unscreened_plasma_energy_of_free_electrons_eV": null, "polarisation_of_plasmon_and_onset": "none, as they are those of the mean ε", "lowest_plasmon_eV": null, "interband_onset_eV": null, "reflectance_percent": {"450 nm": 16, "550 nm": 13, "633 nm": 8, "650 nm": 7}, "permittivity_at_633_nm": {"ε1": 3.0, "ε2": 0.37}, "dip_in_reflectance": {"wavelength_nm": 660, "reflectance_percent": 7}, "interband_ε2": {"0.5 eV": 6.6, "0.75 eV": 5.7, "1 eV": 12, "1.25 eV": 11, "1.5 eV": 4.3, "2 eV": 0.36, "3 eV": 1.7, "5 eV": 3.7}, "colour_CIELAB": {"L*": 42, "a*": -7, "b*": -8, "C*": 11}, "sunlight_absorbed_by_an_opaque_piece_percent": 75, "daylight_through_a_10_nm_film_percent": 89, "width_of_hyperbolic_range_eV": 0.14, "absorption_of_a_small_sphere_in_water_um2_per_um3": {"400 to 700 nm": 4.5, "700 to 1350 nm": 13}, "mean_interband_ε2_from_800_to_2500_nm": 8.4}, "structure": {"cell": {"a": 5.775, "b": 13.263, "c": 13.262}, "sites": [["Ba", "8f", 0, 0.0393, 0.3606], ["Ba", "8f", 0, 0.2425, 0.1196], ["Ir", "4a", 0, 0, 0], ["Ir", "8f", 0, 0.121, 0.8514], ["O", "8e", 0.25, 0.3925, 0.25], ["O", "8f", 0, 0.0392, 0.1484], ["O", "8f", 0, 0.2309, 0.3391], ["O", "16g", 0.2292, 0.1125, 0.9671]], "relaxed_in": "r²SCAN", "starting_structure": "a measured one from the Crystallography Open Database"}, "ground_state": {"method": "r²SCAN", "program": "dft", "energy_above_hull_meV_per_atom": 0, "magnetic_order": "ferromagnetic", "kind_of_order_is_decided_in_this_method": false}, "notes_on_the_results": {"notes": ["In this method it is a semimetal, whose few free carriers depend on how the Fermi level is smeared. Their plasma energy comes out about 0.3 eV (0.5 along a, 0.0 along b and 0.2 along c), which is too rough to count as a value, and the plasmon gets none either.", "Up to 8 eV, the mean ε₂ of the transitions between bands has local peaks of 13 at 1.1 eV, 2.4 at 3.4 eV and 7.8 at 7.0 eV. It is already over 1 at 0.3 eV, the lowest energy that is looked at, so no onset is given. But it falls under 1 higher up. Counting only energies below 5 eV, it stays there longest from 1.76 eV, and that stretch ends at 2.36 eV.", "At 633 nm, by axis, ε is 4.7 + 0.14i along a, 2.7 + 0.23i along b and 1.6 + 0.73i along c. Depending on the polarisation, it reflects 14% along a, 6% along b and 3% along c, a contrast of 10 points by the unrounded values.", "Between 0.5 and 5 eV, a small sphere of it in water absorbs with its most prominent peak at 1.62 eV, where its cross-section for each volume is 33 μm² per μm³ and ε is −3.1 + 2.8i for the polarisation that absorbs most. The sphere's plasmon needs ε₁ near −3.5 and a small ε₂.", "From 1.52 eV to 1.66 eV the crystal is hyperbolic: ε₁ is negative for one polarisation and positive for another, and in both larger in size than ε₂. The loss matters least at 1.60 eV, where ε is 3.7 + 0.28i along a, −1.7 + 3.1i along b and −3.6 + 3.1i along c. Its lower end is set by the negative ε₁, where ε is −5.6 + 5.8i along c. Its upper end is set by the negative ε₁, where ε is −2.1 + 2.1i along c.", "The remaining notes are on the crystal's structure and ground state.", "The magnetic order is undecided, since the lowest states are too close to rank with confidence.", "Spin–orbit coupling takes the ground state's density of states at the Fermi level from 0.07 to 0.32 per eV per atom.", "Spin–orbit coupling takes the ground state's largest spin moment from 0.21 to 0.11 μB."]}, "run_times": {"this_property": ["r²SCAN single point with independent-particle optics (34 atoms, 80 k-points, 224 empty bands, spin-polarised): 4.6 h on 16 vCPUs (Intel Xeon)."]}}